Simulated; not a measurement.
{"formula": "C12H30O24Sm2", "space_group": "P-1", "property": "Bader charges", "method": {"name": "r²SCAN+rVV10, with Bader's analysis of the density", "program": "our DFT code", "known_error": "In our tests on ten compounds of lanthanides with 4f in the core, our DFT code's charge on the lanthanide was 0.03 to 0.08 e higher than VASP's, and no other element's differed by more."}, "notes": ["Sites are numbered by element in the order of the structure's list, and are given only where an element's atoms differ by 0.05 e or more.", "A Bader charge is not an oxidation state: in a salt it's usually smaller, and in an alloy it also counts how the atoms share the space.", "Our own script averages the atoms' charges, and gives any maximum of the density on a bond between two like atoms of a non-metal or metalloid to those atoms.", "The remaining notes are on the crystal's structure and ground state.", "Sm is calculated as trivalent, with its 4f electrons held in the core, so their moment and levels are left out. Its PAW file is pslibrary's, regenerated with an added f projector that was set by agreement with VASP.", "Sm's empty 4f level may really lie below the conduction band, and narrow the gap.", "The gap in r²SCAN+rVV10 is usually too narrow, unless a real 4f level lies inside it."], "values": {"mean_charges_e": {"Sm": 2.34, "H": 0.53, "C": 0.84, "O": -1.28}, "charges_of_unlike_sites_e": {"H1": 0.63, "H2": 0.65, "H3": 0.64, "H4": 0.65, "H5": 0.64, "H6": 0.08, "H7": 0.63, "H8": 0.64, "H9": 0.65, "H10": 0.64, "H11": 0.11, "H12": 0.65, "H13": 0.64, "H14": 0.63, "H15": 0.07, "C1": 1.78, "C2": 1.69, "C3": -0.08, "C4": 1.68, "C5": -0.04, "C6": 0.01}, "mean_basin_volumes_Å3": {"Sm": 14.5, "H": 2.7, "C": 8.5, "O": 16.4}}, "structure": {"cell": {"a": 6.025, "b": 10.432, "c": 10.996, "alpha": 70.43, "beta": 80, "gamma": 89.15}, "sites": [["Sm", "2i", 0.0071, 0.3723, 0.224], ["H", "2i", 0.029, 0.8981, 0.406], ["H", "2i", 0.076, 1.002, 0.2615], ["H", "2i", 0.1866, 0.6097, 0.4983], ["H", "2i", 0.1775, 0.463, 0.6044], ["H", "2i", 0.1843, 0.2235, 0.6505], ["H", "2i", 0.1654, 0.885, 0.032], ["H", "2i", 0.2239, 0.786, 0.319], ["H", "2i", 0.2816, 0.6601, 0.2752], ["H", "2i", 0.2946, 0.34, 0.4374], ["H", "2i", 0.3406, 0.4441, 0.9096], ["H", "2i", 0.3269, 0.0429, 0.4077], ["H", "2i", 0.4227, 0.2965, 0.632], ["H", "2i", 0.4372, 0.289, 0.3306], ["H", "2i", 0.4504, 0.5146, 0.7635], ["H", "2i", 0.4677, 0.0312, 0.0996], ["C", "2i", 0.1881, 0.6715, 0.0491], ["C", "2i", 0.2589, 0.8647, 0.588], ["C", "2i", 0.2813, 0.8149, 0.0035], ["C", "2i", 0.3463, 0.2244, 0.113], ["C", "2i", 0.3981, 0.9834, 0.4923], ["C", "2i", 0.4845, 0.8612, 0.9323], ["O", "2i", 0.0272, 0.9068, 0.3141], ["O", "2i", 0.0706, 0.8363, 0.5651], ["O", "2i", 0.0941, 0.6321, 0.9745], ["O", "2i", 0.1352, 0.5575, 0.5918], ["O", "2i", 0.1693, 0.1648, 0.1925], ["O", "2i", 0.1941, 0.5978, 0.166], ["O", "2i", 0.2762, 0.3074, 0.6018], ["O", "2i", 0.3071, 0.4765, 0.8207], ["O", "2i", 0.3107, 0.7029, 0.3388], ["O", "2i", 0.323, 0.3546, 0.3422], ["O", "2i", 0.3278, 0.7919, 0.6912], ["O", "2i", 0.3743, 0.3525, 0.0763]], "relaxed_in": "r²SCAN+rVV10", "starting_structure": "a measured one from the Crystallography Open Database"}, "ground_state": {"method": "r²SCAN+rVV10", "program": "our DFT code", "energy_above_hull_meV_per_atom": 88, "magnetic_order_without_4f_moments": "none"}, "notes_on_the_results": {"notes": ["The basins leave out 6% of the cell, where the density is under 0.001 electrons per bohr³.", "The remaining notes are on the crystal's structure and ground state.", "Its volume ends 6% smaller than in the measured structure from which it began. The calculation leaves out thermal and zero-point expansion."]}, "run_times": {"this_property": ["Our DFT code, r²SCAN+rVV10 single point with Bader charges (68 atoms, 60 k-points): 52 s on 16 vCPUs (AMD EPYC)."]}}